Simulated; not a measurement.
{"formula": "La2CoMnO6", "space_group": "R-3", "property": "quasiparticle band gap", "method": {"name": "G₀W₀ from r²SCAN, without phonons or spin–orbit coupling, but for the values that name the coupling", "program": "VASP 6.6.1", "known_error": "In our tests on 16 magnetic insulators of 3d metals, G₀W₀ from r²SCAN missed the measured gap, mostly an optical one, by 0.35 eV on average and by 1.1 at worst, and was usually too narrow."}, "notes": ["The least direct gap is taken within one spin.", "VASP gives the quasiparticle levels, in the ground state's magnetic order, and our own scripts extrapolate them in k-points and basis and interpolate them between k-points.", "Coordinates of k are in the reciprocal axes of the conventional cell.", "The remaining notes are on the crystal's structure and ground state.", "r²SCAN+U can choose the wrong magnetic order, or give one to a crystal that really has none."], "caution": "Some of these results are doubtful; see the notes after them.", "structure": {"cell": {"a": 5.541, "c": 13.311}, "sites": [["La", "6c", 0, 0, 0.2511], ["Co", "3a", 0, 0, 0], ["Mn", "3b", 0, 0, 0.5], ["O", "18f", 0.0142, 0.444, 0.2481]], "relaxed_in": "r²SCAN+U (U = 2.3 eV on Co and 1.7 eV on Mn)", "starting_structure": "a calculated one from the Open Quantum Materials Database"}, "values": {"band_gap_eV": 1.73, "gap_type": "indirect", "valence_top_at": "zone-boundary point k = (0, 0.5, 1)", "conduction_bottom_at": "Γ", "least_direct_gap_eV": 2.15, "least_direct_gap_at": "near k = (0, 0.13, 0.14)", "numerical_error_eV": 0.08, "band_gap_with_spin_orbit_eV": 1.72, "band_gap_in_r²SCAN_eV": 0.84, "distance_between_the_two_spins'_valence_tops_eV": 0.52, "distance_between_the_two_spins'_conduction_bottoms_eV": 0.28, "quasiparticle_weight_at_valence_top": 0.63, "quasiparticle_weight_at_conduction_bottom": 0.66}, "ground_state": {"method": "r²SCAN+U", "program": "our DFT code", "energy_above_hull_meV_per_atom": 0, "band_gap_eV": 1.6, "magnetic_order": "ferromagnetic"}, "notes_on_the_results": {"notes": ["The d orbitals of Co and Mn are filled as in the ground state, but neither r²SCAN nor G₀W₀ has a U.", "Both edges belong to the minority spin.", "In r²SCAN+U the conduction-band bottom lies elsewhere, at the zone-boundary point k = (0, 0.5, 1).", "The valence top of the minority spin lies 0.52 eV above the other spin's, and the conduction bottom of the minority spin lies 0.28 eV below the other spin's. The two bottoms lie 0.67 eV apart in r²SCAN+U (with the other spin's lower) and 0.33 eV apart in r²SCAN. In r²SCAN+U the valence top belongs to the other spin.", "By their charge within the atoms' spheres, the states at the top are 74% Co d and 14% O p, and those at the bottom 54% Co d and 25% Mn d. Those at the other spin's bottom are 56% Mn d and 20% O p. In these runs r²SCAN's own gap is 0.84 eV, and these two states lie 0.90 eV apart in it. The electrons' permittivity ε∞, in the RPA on r²SCAN's orbitals, is 6.8 on the finest mesh, and 7.8 on the one before. The quasiparticles' weights Z are 0.63 at the top and 0.66 at the bottom.", "Convergence: meshes of 8, 16 and 27 k-points, with the screening and the empty bands cut off at 100 eV, put the two edge states 1.97 eV apart. Extrapolating the mesh changes that by +0.03 eV, and extrapolating the basis by −0.28 eV. These steps are numerical, and only their sum is G₀W₀'s gap. The basis's effect was found on a coarse mesh, with cutoffs of up to 400 eV, and carried to these states by a fit on their orbitals. The gap's numerical error is about ±0.08 eV, mostly from the basis. The error of the conduction bottoms' distance is about ±0.07 eV.", "With spin–orbit coupling and the spins along c, the gap is 1.72 eV and the two spins' conduction bottoms lie 0.28 eV apart. The shifts are those of like states in PBEsol+U, at the edges' k-points and others near them in energy. They are found in a fixed potential, so any reordering of the d orbitals is left out. Self-consistent r²SCAN+U was tried first, but didn't finish, or didn't reach this state or find its like levels."]}, "run_times": {"this_property": ["Our DFT code, r²SCAN+U single point with band energies (10 atoms, 8×8×8 k-mesh, bands at 5 k-points, spin-polarised): 11 s on 16 vCPUs (AMD EPYC)."]}}